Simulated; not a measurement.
{"formula": "Cu2NiSnS4", "space_group": "P1", "property": "plasma frequency and Fermi velocity", "method": {"name": "r²SCAN", "program": "The DFT code and BoltzTraP2 26.3.1", "known_error": "In our tests on 28 metals, its plasma frequencies missed the measured ones by 13% in the median and were mostly too high, most of all in the magnets Fe and FeSn, at 1.7 and 2.6 times the measured."}, "notes": ["BoltzTraP2 interpolated the bands from 1010 irreducible k-points. The sums over the Fermi surface are at 300 K, without spin–orbit coupling. The plasma frequency is Drude's, unscreened. All electrons are taken to have one mean free path λ, which isn't calculated. Correlations that make electrons heavier are left out.", "These are the figures of the magnetic order that is given, and can change much with that order.", "The remaining notes are on the crystal's structure and ground state.", "Without a U, r²SCAN can turn an insulating sulfide or selenide with moments into a metal, as r²SCAN did GaV₄S₈ in our tests, though most such metals had no gap in HSE06 either.", "r²SCAN can give a metal moments that are too large, or that the real one lacks, and can choose the wrong order."], "caution": "Some of these results are doubtful; see the notes after them.", "values": {"plasma_frequency_eV": 0.94, "rms_fermi_velocity_1e5_m_per_s": 2.48, "resistivity_times_mean_free_path_1e-16_ohm_m2": 153, "lowest_plasma_frequency_eV": 0.36, "highest_plasma_frequency_eV": 1.39, "resistivity_times_mean_free_path_along_best_axis_1e-16_ohm_m2": 80.2, "resistivity_times_mean_free_path_along_worst_axis_1e-16_ohm_m2": 700}, "structure": {"cell": {"a": 5.268, "b": 5.387, "c": 6.509, "alpha": 67.06, "beta": 66.41, "gamma": 89.67}, "sites": [["Cu", "1a", 0, 0, 0], ["Cu", "1a", 0.2515, 0.7316, 0.5076], ["Ni", "1a", 0.7752, 0.2355, 0.5018], ["Sn", "1a", 0.4993, 0.4783, 0.009], ["S", "1a", 0.1015, 0.6238, 0.2608], ["S", "1a", 0.3778, 0.3491, 0.7351], ["S", "1a", 0.6271, 0.0889, 0.2792], ["S", "1a", 0.8841, 0.8698, 0.7496]], "relaxed_in": "r²SCAN", "starting_structure": "a calculated one from the Materials Project"}, "ground_state": {"method": "r²SCAN", "program": "dft", "energy_above_hull_meV_per_atom": 18, "magnetic_order": "antiferromagnetic", "kind_of_order_is_decided_in_this_method": false}, "notes_on_the_results": {"notes": ["The plasma frequency is 1.39 eV at 22° from [11−1], 0.77 at 6° from a and 0.36 at 16° from [1−1−1], with a root mean square of 0.94. On their own k-mesh, these sums have 0.11 states per eV and atom at the Fermi level.", "The resistivity times λ is 80.2 × 10⁻¹⁶ Ω m² at 23° from [11−1], 176 at 4° from a and 700 at 15° from [1−1−1], with a harmonic mean of 153.", "In this method it has few carriers, whose number rests on a slight overlap of the bands, so these figures are only rough.", "The remaining notes are on the crystal's structure and ground state.", "The crystal's relaxation began in space group I-4 with 8 atoms in the primitive cell, and didn't keep that symmetry.", "The magnetic order is undecided, since the states that were compared may fill their orbitals differently."]}, "run_times": {"this_property": ["r²SCAN single point with band energies, 7 runs (16 atoms, 512 k-points, spin-polarised): from 3.1 min (bands at 141 k-points) to 4.2 min (bands at 337 k-points) on 16 vCPUs (AMD EPYC), summing to 27 min.", "BoltzTraP2, band interpolation and Boltzmann transport, 3 runs (16 atoms, 8 bands): from 3 s (141 irreducible k-points) to 5 s (1,010 irreducible k-points) on 4 vCPUs (Intel Xeon), summing to 11 s.", "Together these used 7.3 vCPU-hours."]}}